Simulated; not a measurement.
{"formula": "Mn3FeN", "space_group": "Cmmm", "property": "Bader charges", "method": {"name": "r²SCAN, with Bader's analysis of the density", "program": "our DFT code", "known_error": "In our tests on over 100 crystals, our DFT code's and VASP's mean charges of an element differed by 0.01 e in the median, and by about 0.3 e at most, in perchlorates, where our DFT code's match a calculation with all the electrons."}, "notes": ["A Bader charge is not an oxidation state: in a salt it's usually smaller, and in an alloy it also counts how the atoms share the space.", "Our own script averages the atoms' charges, and gives any maximum of the density on a bond between two like atoms of a non-metal or metalloid to those atoms.", "Electrons between the atoms, as in an electride, count as an atom's unless the density has a maximum there.", "The remaining notes are on the crystal's structure and ground state.", "A non-collinear magnetic order, of which none was calculated, may be lower.", "r²SCAN can give a metal moments that are too large, or that the real one lacks, and can choose the wrong order.", "r²SCAN's large moments on Mn made several metals' volumes over 5% too large in our tests.", "r²SCAN puts the magnetic metals Cr, Fe and Co too low in energy beside many of their compounds, so this crystal's energy above the hull may be too high."], "caution": "The crystal's structure or ground state is in some doubt; see the notes after the results.", "structure": {"cell": {"a": 5.632, "b": 11.141, "c": 3.851}, "sites": [["Mn", "4e", 0.25, 0.25, 0], ["Mn", "4g", 0.2383, 0, 0], ["Mn", "4j", 0, 0.3684, 0.5], ["Fe", "4j", 0, 0.1181, 0.5], ["N", "4i", 0, 0.3711, 0]], "relaxed_in": "r²SCAN", "starting_structure": "a calculated one from the Alexandria database"}, "values": {"mean_charges_e": {"Mn": 0.62, "Fe": -0.24, "N": -1.63}, "mean_basin_volumes_Å3": {"Mn": 11.9, "Fe": 15.3, "N": 9.5}}, "ground_state": {"method": "r²SCAN", "program": "our DFT code", "energy_above_hull_meV_per_atom": 83, "magnetic_order": "antiferromagnetic"}, "notes_on_the_results": {"notes": ["The remaining notes are on the crystal's structure and ground state.", "In its magnetic order, a distortion shifts atoms by up to 0.06 Å, which is averaged out in the structure that is given."]}, "run_times": {"this_property": ["Our DFT code, r²SCAN single point with Bader charges (20 atoms, 480 k-points, spin-polarised): 1.7 min on 16 vCPUs (AMD EPYC)."]}}